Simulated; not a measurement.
{"formula": "In4Sb3P", "space_group": "Pmm2", "property": "band gap", "method": {"name": "HSE06, without phonons or spin–orbit coupling, but for the values that name the coupling", "program": "dft"}, "notes": ["The change that spin–orbit coupling makes to the gap is from HSE06 made self-consistent with it.", "The gap with the coupling is the one to compare with measurement.", "In our tests on 16 gaps under 4 eV, HSE06 with the coupling was 0.2 eV narrower than measured on average, and it can be 1 eV narrower in an ionic crystal."], "caution": "Some of these results are doubtful; see the notes after them.", "structure": {"cell": {"a": 4.493, "b": 9.01, "c": 6.352}, "sites": [["In", "1a", 0, 0, 0], ["In", "1b", 0, 0.5, 0.047], ["In", "2h", 0.5, 0.2686, 0.4993], ["Sb", "1c", 0.5, 0, 0.264], ["Sb", "2g", 0, 0.261, 0.7627], ["P", "1d", 0.5, 0.5, 0.2613]], "relaxed_in": "r²SCAN+rVV10", "starting_structure": "a calculated one, made by putting other elements into a structure from the Materials Project or the Crystallography Open Database and relaxing it with the learned potential PET-OMat"}, "values": {"band_gap_eV": 0.27, "gap_type": "direct", "valence_top_at": "Γ", "conduction_bottom_at": "Γ", "least_direct_gap_eV": 0.27, "band_gap_with_spin_orbit_eV": 0.09, "least_direct_gap_with_spin_orbit_eV": 0.09}, "ground_state": {"method": "r²SCAN+rVV10", "program": "dft", "energy_above_hull_meV_per_atom": 25, "band_gap_eV": 0.0, "band_gap_with_spin_orbit_eV": 0.0, "magnetic_order": "none"}, "notes_on_the_results": {"notes": ["In so narrow a gap the coupling may have inverted the bands, which this calculation doesn't check.", "The remaining notes are on the crystal's structure and ground state.", "The ground state's bands, in r²SCAN+rVV10, touch or overlap only slightly, and that functional can close a real gap."], "on_the_method": {"known_error": "In our tests on 27 semiconductors to which it gave under 1 eV, HSE06 missed the measured gap by 0.2 eV on average."}}, "run_times": {"this_property": ["HSE06 single point (8 atoms, 72 k-points): 19 s on 16 vCPUs (AMD EPYC).", "HSE06 single point with band energies, 10 runs (8 atoms): from 11 s (16 k-points, bands at 1 k-point) to 2.2 min (72 k-points, bands at 4 k-points) on 16 vCPUs, summing to 7.0 min.", "HSE06+SOC single point with band energies, 4 runs (8 atoms, 45 k-points): from 2.6 min (bands at 1 k-point) to 4.6 min (bands at 7 k-points) on 16 vCPUs (AMD EPYC), summing to 14 min.", "Together these used 5.8 vCPU-hours."]}}